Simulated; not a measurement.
{"formula": "MnPdAuIn", "space_group": "F-43m", "property": "Mössbauer parameters", "of": {"nucleus": "197Au"}, "method": {"name": "r²SCAN", "program": "dft", "known_error": "In our tests on ten salts, and no alloy, its splittings missed the measured ones by 0.4 mm/s on average, and by as much where they were small."}, "notes": ["The parameters are for atoms at rest. They are calculated with harder PAW data than usual. Velocities are for the γ ray of 77.3 keV.", "The hyperfine field rests on the calculated magnetic order, leaves out its orbital and dipolar parts, which can be as large, and isn't given as a value. It has hardly been tested at this nucleus, and may be several times off.", "The line was fitted to shifts from −1.47 to +2.45 mm/s, so one outside that range may be further off.", "The values leave out spin–orbit coupling.", "The remaining notes are on the crystal's structure and ground state.", "r²SCAN can give a metal moments that are too large, or that the real one lacks, and can choose the wrong order."], "values": {"sites": {"Au": {"isomer_shift_mm_per_s": null, "quadrupole_splitting_mm_per_s": 0, "contact_hyperfine_field_T": null}}}, "structure": {"cell": {"a": 6.485}, "sites": [["Mn", "4a", 0, 0, 0], ["Pd", "4c", 0.25, 0.25, 0.25], ["Au", "4d", 0.75, 0.75, 0.75], ["In", "4b", 0.5, 0.5, 0.5]], "relaxed_in": "r²SCAN", "starting_structure": "a calculated one from the Alexandria database"}, "ground_state": {"method": "r²SCAN", "program": "dft", "energy_above_hull_meV_per_atom": 49, "magnetic_order": "ferromagnetic"}, "notes_on_the_results": {"notes": ["At Au the isomer shift comes out as +2.71 mm/s.", "At Au the calculation gives a contact hyperfine field of −153.1 T, counted as positive along the crystal's net spin moment.", "By Löwdin's projections, Au's d orbitals hold 9.66 electrons. These counts move charge from anions to cations, so they compare only between sites with like neighbours, and to about 0.03 electron.", "The isomer shift is against a source in Pt, from the density at the nucleus by a straight line that is fitted to the measured shifts of 12 sites. It misses those by nearly a fifth of their range, so the shift isn't given as a value."]}, "run_times": {"this_property": ["r²SCAN single point with electric field gradients (4 atoms, 24×24×24 k-mesh, spin-polarised, 800 eV cutoff): 77 s on 16 vCPUs (AMD EPYC).", "r²SCAN single point with electric field gradients (4 atoms, 18×18×18 k-mesh, spin-polarised, 800 eV cutoff): 83 s on 4 vCPUs (AMD EPYC).", "r²SCAN single point (4 atoms, 16×16×16 k-mesh, spin-polarised): 54 s on 4 vCPUs (AMD EPYC).", "Together these used 30 vCPU-minutes."]}}